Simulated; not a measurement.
{"formula": "Fe13Ni3", "space_group": "Amm2", "property": "electric field gradients and quadrupole couplings", "method": {"name": "r²SCAN", "program": "our DFT code", "known_error": "In our tests on 74 crystals, none a known magnet or with a U, 83 quadrupole couplings lay typically 10% from the measured ones, but small ones can be far off, and in four salts with nearly degenerate d orbitals Fe's Mössbauer splittings were mostly 1.6 to 3 times too large."}, "notes": ["The gradients are for atoms at rest. Vzz is the tensor's principal value of largest size. A coupling is the size of eQVzz/h, for the isotope's tabulated quadrupole moment Q (Stone, IAEA, INDC(NDS)-0833, 2021). A site's number counts its element's sites in the structure's order.", "The gradients are those of the magnetic state, whose order, uneven filling of the orbitals or slight distortion can give a site a gradient or an asymmetry that the structure's symmetry forbids. Where it makes a site's atoms differ, the largest is given. An NQR line leaves out the hyperfine field of that order, which would split it.", "The remaining notes are on the crystal's structure and ground state.", "r²SCAN puts the magnetic metals Cr, Fe and Co too low in energy beside many of their compounds, so one that has been made can seem unstable, most of all where that element is among its competing phases.", "r²SCAN can give a metal moments that are too large, or that the real one lacks, and can choose the wrong order."], "caution": "Some of these results are doubtful; see the notes after them.", "values": {"sites": {"Fe1": {"Vzz_1e21_V_per_m2": -2.98, "asymmetry": 0.36}, "Fe2": {"Vzz_1e21_V_per_m2": 2.08, "asymmetry": 0.71}, "Fe3": {"Vzz_1e21_V_per_m2": -1.94, "asymmetry": 0.6}, "Fe4": {"Vzz_1e21_V_per_m2": 1.86, "asymmetry": 0.17}, "Fe5": {"Vzz_1e21_V_per_m2": 1.77, "asymmetry": 0.76}, "Fe6": {"Vzz_1e21_V_per_m2": 3.14, "asymmetry": 0.35}, "Fe7": {"Vzz_1e21_V_per_m2": 2.73, "asymmetry": 0.53}, "Ni1": {"Vzz_1e21_V_per_m2": 0.56, "asymmetry": 0.67, "Vzz_axis": "along b", "isotope": "61Ni", "quadrupole_coupling_size_MHz": 2.19, "highest_NQR_line_MHz": 1.17}, "Ni2": {"Vzz_1e21_V_per_m2": 2.58, "asymmetry": 0.16, "Vzz_axis": "along a", "isotope": "61Ni", "quadrupole_coupling_size_MHz": 10.1, "highest_NQR_line_MHz": 5.07}}}, "structure": {"cell": {"a": 5.683, "b": 8.089, "c": 8.079}, "sites": [["Fe", "2a", 0, 0, 0], ["Fe", "2a", 0, 0, 0.4977], ["Fe", "2b", 0.5, 0, 0.5], ["Fe", "4c", 0.2506, 0, 0.7492], ["Fe", "4d", 0, 0.2482, 0.7494], ["Fe", "4e", 0.5, 0.2462, 0.2493], ["Fe", "8f", 0.2506, 0.2489, 0.9998], ["Ni", "2b", 0.5, 0, 0.9949], ["Ni", "4c", 0.2468, 0, 0.2507]], "relaxed_in": "r²SCAN", "starting_structure": "a calculated one from the Alexandria database"}, "ground_state": {"method": "r²SCAN", "program": "our DFT code", "energy_above_hull_meV_per_atom": 15, "magnetic_order": "ferromagnetic"}, "notes_on_the_results": {"notes": ["By Löwdin's projections, Ni1's d orbitals hold 8.75 electrons, and dxy + dx²−y² − (dxz + dyz)/2 − dz² is +0.03, with z along the axis of Vzz; Ni2's d orbitals hold 8.74 electrons, and dxy + dx²−y² − (dxz + dyz)/2 − dz² is +0.02, with z along the axis of Vzz. These counts move charge from anions to cations, so they compare only between sites with like neighbours, and to about 0.03 electron. A positive imbalance makes Vzz more positive, but uneven p orbitals, which aren't counted, often outweigh it.", "The gradient at Ni1 and Ni2 is less sure than the known error says. In our repeats of gradients over 0.3 × 10²¹ V/m² that passed our other checks, our DFT code's and VASP's sizes differed by over a quarter at 17 of 48 sites of Ni and 12 of 44 of Ir, against 4% of all others.", "At Fe1, Fe2, Fe3, Fe4, Fe5, Fe6 and Fe7, a coarser mesh of k-points may change the gradient by up to a quarter, or by 0.04 × 10²¹ V/m² where it is small."]}, "run_times": {"this_property": ["Our DFT code, r²SCAN single point with electric field gradients, 2 runs (16 atoms, spin-polarised): 2.3 min (432 k-points) and 3.7 min (1,008 k-points) on 16 vCPUs (AMD EPYC).", "Our DFT code, r²SCAN single point (16 atoms, 432 k-points, spin-polarised): 2.5 min on 16 vCPUs (AMD EPYC).", "Together these used 2.3 vCPU-hours."]}}